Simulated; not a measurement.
{"formula": "Na2Ca2(CO3)3", "space_group": "Amm2", "property": "relaxed structure and formation energy", "method": {"name": "r²SCAN", "program": "dft", "known_error": "On oxides and halides in our tests, it missed measured formation enthalpies by 0.07 eV per atom and volumes by 1% on average. Its competing phases and elements may have used any of our builds. Put on one zero, their energies agreed within 0.13 meV per atom in nine of ten, but about one magnetic run in fifty ended in another state."}, "notes": ["A learned potential took the relaxation's first steps, and DFT finished it. No distortion of lower symmetry was looked for, except any that an order of spins or orbitals brings, so the crystal may be unstable against one.", "The hull is built from a list of measured and predicted phases of these elements, in the same method. Most of those were relaxed by a learned potential and then loosely by DFT, which in a few left the potential's cell as it was.", "A label such as Na1 counts that element's sites, in the structure's order.", "The formation energy is relative to bcc Na, fcc Ca, graphite and O₂ molecules.", "Our list of phases has no other structure of this formula, so none was compared.", "The gap in r²SCAN is typically 20 to 30% too narrow, by our tests."], "values": {"formation_energy_eV_per_atom": -2.24, "energy_above_hull_meV_per_atom": 0, "cohesive_energy_eV_per_atom": 5.66, "band_gap_eV": 5.44, "gap_is_direct": true, "least_direct_gap_eV": 5.44, "density_g_per_cm3": 2.64, "volume_Å3_per_atom": 12.03, "magnetic_order": "none", "dimensions_of_bonding": 3, "is_polar": true, "nearest_neighbours_Å": {"C–O": 1.28, "Na–O": 2.29, "Ca–O": 2.39}, "neighbours": {"Na1": "7 O (4 at 2.29, 2 at 2.40 and 1 at 3.02 Å)", "Na2": "8 O (2 at 2.41, 4 at 2.52 and 2 at 2.60 Å)", "Ca": "9 O at 2.39 to 2.56 Å", "C1 and C2": "3 O at 1.28 to 1.31 Å", "O1": "1 C at 1.31 Å, 2 Ca at 2.40 Å and 3 Na (2 at 2.60 and 1 at 3.02 Å)", "O2 and O3": "1 C at 1.28 Å, 2 Ca at 2.39 to 2.56 Å and 1 Na at 2.40 to 2.41 Å", "O4": "1 C at 1.29 Å, 2 Na at 2.29 and 2.52 Å and 2 Ca at 2.49 and 2.51 Å"}, "shortest_distances_of_other_pairs_Å": {"Na–C": 2.74, "Na–Ca": 3.23, "Na–Na": 3.31, "Ca–Ca": 3.61}, "lowest_mixture_of_other_formulas": [{"formula": "Na2Ca(CO3)2", "space_group": "Pbca", "share_of_atoms": 0.688, "formation_energy_eV_per_atom": -2.135}, {"formula": "CaCO3", "space_group": "R-3c", "share_of_atoms": 0.312, "formation_energy_eV_per_atom": -2.433, "structure_is_from": "the Materials Project"}], "energy_above_that_mixture_meV_per_atom": -12}, "measured": ["Measured at an unlisted temperature: a = 4.972 Å, b = 11.068 Å and c = 7.127 Å (Song et al., Journal of Materials Chemistry C, 2017; COD 7236867). The relaxed volume is 1.9% smaller. In the measured cell, the relaxed fractional coordinates put every atom within 0.03 Å of its measured place.", "Measured: density 2.61 g/cm³ (shortite, 298 K, X-ray).", "Measured: optical gap 6.05 eV (powder, UV cutoff edge in diffuse reflectance).", "Measured: volume 12.12 Å³/atom (diffraction).", "Measured: volume 12.26 Å³/atom (293 K, diffraction)."], "structure": {"cell": {"a": 4.945, "b": 11.005, "c": 7.072}, "sites": [["Na", "2a", 0, 0, 0], ["Na", "2b", 0.5, 0, 0.3114], ["Ca", "4d", 0, 0.2162, 0.3846], ["C", "2a", 0, 0, 0.6123], ["C", "4e", 0.5, 0.2051, 0.0576], ["O", "2a", 0, 0, 0.4273], ["O", "4d", 0, 0.1018, 0.6992], ["O", "4e", 0.5, 0.1957, 0.4636], ["O", "8f", 0.2735, 0.1547, 0.1023]], "relaxed_in": "r²SCAN", "before_relaxation": {"source": "a measured one from the Crystallography Open Database", "space_group": "Amm2", "cell": {"a": 4.972, "b": 11.068, "c": 7.127}, "sites": [["Na", "2a", 0, 0, 0], ["Na", "2b", 0.5, 0, 0.3139], ["Ca", "4d", 0, 0.2168, 0.3825], ["C", "2a", 0, 0, 0.6119], ["C", "4e", 0.5, 0.2048, 0.0566], ["O", "2a", 0, 0, 0.4283], ["O", "4d", 0, 0.1013, 0.6975], ["O", "4e", 0.5, 0.1981, 0.4617], ["O", "8f", 0.2747, 0.1543, 0.1026]]}}, "notes_on_the_results": {"notes": ["Through its 7 O, Na1 shares faces with 2 Na and 4 Ca, an edge with 1 C, and corners with 2 Ca and 5 C. Through its 8 O, Na2 shares faces with 2 Na and 4 Ca, edges with 2 C, and corners with 2 Na, 4 Ca and 4 C. Through its 9 O, Ca shares faces with 4 Na and 2 Ca, edges with 3 C, and corners with 3 Na, 3 Ca and 3 C. Through its 3 O, each C shares edges with 1 Na and 2 Ca, and corners with 3 Na and 2 Ca.", "The relaxed crystal is itself among the listed phases, one from the Materials Project, and the Materials Project or the COD lists a sample in its space group.", "No moments survive from a start with parallel spins.", "The band gap is direct, at Γ."]}, "run_times": {"relaxation_and_ground_state": ["r²SCAN single point, 2 runs (16 atoms): 13 s (75 k-points, spin-polarised) and 17 s (192 k-points) on 4 vCPUs (AMD EPYC).", "r²SCAN relaxation (16 atoms, 75 k-points, 6 steps): 8 s on 16 vCPUs (AMD EPYC).", "r²SCAN single point with band energies (16 atoms, 48 k-points, bands at 70 k-points): 8 s on 16 vCPUs (AMD EPYC).", "r²SCAN single point with band energies (16 atoms, 48 k-points, bands at 4 k-points): 8 s on 4 vCPUs (AMD EPYC).", "Together these used 6.8 vCPU-minutes."]}}